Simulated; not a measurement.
{"reaction": "[Si(OH)₄] + C₆H₆O ⇌ [Si(C₆H₅O)(OH)₃] + H₂O", "what": "Exchange of hydroxide, oxide or water for C₆H₆O, to give Si(IV) with 1 × phenolate, at a net charge of 0", "ligand": {"name": "phenolate", "as_a_neutral_molecule": "C₆H₆O", "SMILES_without_its_movable_protons,_and_with_its_donors_numbered": "[O-:1]c1ccccc1"}, "about": "An equilibrium in water at 25 °C and infinite dilution, of the sort that decides what wet etches, cleans and polishes dissolve and keep in solution. A complex here has one central atom, and is given in its lowest form found, with whatever number of bound waters that has. Ions and ligands are crossed to fill series, so many of these species would really precipitate, polymerise or react further, or form too slowly to be seen, and none of that is considered.", "series": ["Exchange of hydroxide, oxide or water for C₆H₆O, to give M(IV) with 1 × phenolate, at a net charge of 0", "Exchange of hydroxide, oxide or water for L, with a charge of 0, to give Si(IV) with 1 × L, at a net charge of 0", "Exchange of hydroxide, oxide or water for C₆H₆O, to give Si(IV) with n × phenolate, at a net charge of 0", "Exchange of hydroxide, oxide or water for C₆H₆O, to give Si(IV) with 1 × phenolate, at a net charge of q"], "method": {"solvent": "There are two models of the water, both inside a continuum. The fuller one gives each solute 12 explicit outer waters, beyond any that are bound to its centre. The other has no outer waters. The continuum has no hydrogen bonds, and hydrates small or highly charged ions too weakly, so without outer waters a reaction that neutralises charge is often too favourable by many powers of ten.", "structures": "The learned potential OrbMol-v2, with a cheap continuum and corrections from DFT, searched the number of bound waters, the donors, the protons' places, the shape and the conformation. The lowest forms were then relaxed in B3LYP-D4 by PySCF, in C-PCM water with SMD's radii, with def2-SVP on H to F, def2-TZVP on heavier atoms (less the main groups' f functions), and diffuse functions on N, chalcogens and halogens. They were ranked by their free energy in ωB97M-V, the main method, less 8 kJ/mol for each bound water, which is our estimate of its gain from outer waters. The lowest was given outer waters, as were any close second and any likely form with one or two more bound waters, which may last only among outer ones. The lowest of those was then taken, by that method and the potential's vibrations, or by DFT's own where those were in doubt. It's used in every method. The model with no outer waters uses the form from which that cluster was begun, which needn't be its own lowest. Except under its clusters, a species is described below as it is with no outer waters.", "outer_waters": "The learned potential searched about 250 arrangements of the outer waters on that form, and B3LYP-D4 relaxed the whole of the likeliest cluster in which the solute keeps its protons and ligands. Its vibrations are from one-sided differences of DFT's forces, less the potential's estimate of their anharmonic error. A solute X has the chemical potential of X(H₂O)₁₂, less that of (H₂O)₁₂ at a twelfth of the liquid's concentration. One minimum so stands for the liquid's many arrangements. Bound waters may come off as it relaxes, which leaves more than 12 outer ones, and those further ones are subtracted at water's own chemical potential. The solute's conformation isn't searched again among the waters, so it may keep an inner hydrogen bond that they would really open. A free ligand, or an ion with only water's ligands, usually has the mean of two or three independent searches. Any CCSD(T) value with outer waters is ωB97M-V's, plus what CCSD(T) changes in the reaction without them, in which each proton is for this counted as H₃O⁺ less H₂O. There is none if a species has another form among the waters.", "free_energies": "All methods share the terms for nuclear motion: a rigid rotor with B3LYP-D4's unscaled harmonic vibrations, from differences of its forces, with Grimme's free-rotor entropy for modes under about 100 cm⁻¹. Small imaginary wavenumbers, which waters' nearly free turns often give, count as real. The terms include the spin's multiplicity and the symmetry number, which for a complex and its clusters is that of its donors on the nearest ideal polyhedron, halved if it's chiral and its ligand isn't. A linear complex has the whole molecule's, if that is larger. Other forms, conformers and orbital degeneracy aren't counted. Solutes are at 1 mol/L, and water is the pure liquid.", "energies": "Final energies are single points by PySCF, in the def2-TZVPD basis with density fitting, in SMD's continuum of water at 25 °C, with SMD18's radii for Br and I and at least 2 Å for each metal. Elements past Kr have def2's scalar-relativistic core potentials, and there is no other relativity, no spin–orbit coupling and no counterpoise correction. The second continuum is C-PCM, with 1.2 times the van der Waals radii (1.32 Å for H, and at least 2.4 Å for metals) and no surface tensions. The values in a vacuum are on the same structures. There most ions with two or more negative charges don't bind their last electrons, which only the basis holds in. CCSD(T) is a composite estimate of its basis limit in a vacuum, with ωB97M-V's solvation energy added: Hartree–Fock in quadruple zeta, MP2's correlation extrapolated from triple and quadruple zeta (both by PySCF), and Psi4's DLPNO-CCSD(T) less its local MP2 in triple zeta, with its normal cut-offs, but for a tight one on pairs and looser ones on triples. The bases are jun-cc-pV(n+d)Z for H, B to F and Al to Cl, cc-pwCVnZ for the d block, and aug-cc-pwCVnZ less its highest diffuse shell for the heavier p block, with core potentials from Cu on. The d block's outer cores and the heavier p block's d shells are correlated, and other cores are frozen. On 14 small reactions of ours, the local approximation was 0.014 eV (0.6% of their mean size) from canonical CCSD(T) on average, and at most 0.04 eV (3%), and bound every complex a little too weakly.", "water": "With outer waters, a water molecule's chemical potential is the step from (H₂O)₁₂ to (H₂O)₁₃, by the means of about 16 searches of each. Without them, it's that of one molecule in the continuum, at 55.34 mol/L.", "properties": "Charges, spins and Wiberg's bond orders are of ωB97M-V's orbitals in SMD, in intrinsic atomic orbitals that are built on the free atoms' Hartree–Fock orbitals. The frontier levels are that calculation's too, where the lowest empty one is often a diffuse state, and the dipole is about the centre of mass.", "tests": "Of 464 species that were searched again with twice the starts, 13 came out over 14 kJ/mol lower with outer waters, which is 2.5 powers of ten in a constant, and 13 as much higher. The largest fall was 25 kJ/mol. Of 925 searches of outer waters on ions that had several, 1 ended over 25 kJ/mol above their middle one, or the lower of two. Such a stray is left out, but wouldn't be noticed in a complex with a ligand, which nearly always has only one. In 189 reactions with no outer waters, ωB97M-V/def2-QZVPPD was 2.9 kJ/mol from the main method on average (4.2% of their free energies' mean size). In 189 reactions with no outer waters, ωB97M-V by Psi4 was 0.9 kJ/mol from the main method on average (1.3% of their free energies' mean size).", "runs": "The runs below include those on rival forms, whose warnings needn't apply to the forms that are used."}, "results": [{"model": "with 12 outer waters", "equation": "[Si(OH)₄] + C₆H₆O ⇌ [Si(C₆H₅O)(OH)₃] + H₂O", "known_error": "We found too few measured constants of this sort to check it. As a rough guide, this is the check of our binding constants. Against 553 binding constants that were measured, or follow from measured constants, ωB97M-V's values with 12 outer waters were 2.5 powers of ten off on average (50% of their mean size), with a mean error of +1.8.", "scatter": "Independent searches of one solute's outer waters scatter by about 6 kJ/mol, which here is a standard deviation of about 1.3 in the value.", "log₁₀ K of exchange": {"ωB97M-V": -2.1, "PBE0-D3(BJ)": -2.4, "r²SCAN-D4": -2.7, "CCSD(T)": -1.9}, "agreement": "The 4 methods agree in sign, and span 0.8, or 38% of ωB97M-V's value. They share the structures and the model of the water, whose errors aren't in that spread."}, {"model": "with no outer waters", "equation": "[Si(OH)₄] + C₆H₆O ⇌ [Si(C₆H₅O)(OH)₃] + H₂O", "known_error": "We found too few measured constants of this sort to check it. As a rough guide, this is the check of our binding constants. Against 553 binding constants that were measured, or follow from measured constants, ωB97M-V's values with no outer waters were 9.3 powers of ten off on average (185% of their mean size), with a mean error of +9.3.", "log₁₀ K of exchange": {"ωB97M-V": -3.7, "PBE0-D3(BJ)": -3.8, "r²SCAN-D4": -4.0, "LC-ωPBE-D3(BJ)": -3.5, "CCSD(T)": -3.5}, "agreement": "The 5 methods agree in sign, and span 0.5, or 14% of ωB97M-V's value. They share the structures and the model of the water, whose errors aren't in that spread.", "in_another_continuum": {"ωB97M-V in C-PCM": -3.5}}], "free_energy's_parts_kJ_per_mol": {"ωB97M-V energy in a vacuum": 2.7, "ωB97M-V SMD solvation": 5.4, "B3LYP-D4 nuclear motion, with spin and symmetry": 12.9, "total with no outer waters": 21.0, "ωB97M-V change to the model with outer waters": -9.0, "total with 12 outer waters": 12.0}, "species": [{"species": "[Si(OH)₄]", "spin": "singlet", "coordination_number": 4, "shape": "tetrahedral", "bonds_to_the_centre": [{"donor": "OH", "B3LYP-D4_lengths_Å": [1.635, 1.635, 1.635, 1.635], "ωB97M-V_bond_orders": [0.75, 0.75, 0.75, 0.75]}], "ωB97M-V_charges_e": {"Si": 1.97, "OH, on average": -0.49}, "most_positive_proton": {"on": "O", "ωB97M-V_charge_e": 0.426, "B3LYP-D4_bond_length_Å": 0.969}, "ωB97M-V_levels_eV": {"highest filled": -11.396, "lowest empty": 0.559}, "ωB97M-V_dipole_D": 0.03, "ωB97M-V_SMD_solvation_energy_kJ_per_mol": -68.9, "CCSD_T1_diagnostic": 0.011, "B3LYP-D4_zero_point_energy_kJ_per_mol": 148.4, "B3LYP-D4_symmetric_stretch_of_the_bonds_to_the_centre_cm⁻¹": 768, "symmetry_number": 12, "searched": {"relaxations by the learned potential": 264, "constitutions ranked by DFT": 4, "forms that DFT began to relax": 3}, "its_clusters_with_outer_waters": [{"hydrogen_bonds_given_to_the_outer_waters": 4, "hydrogen_bonds_taken_from_them": 5, "ωB97M-V_charge_on_them_e": 0.13, "B3LYP-D4_bonds_to_the_centre_Å": {"OH": [1.63, 1.635, 1.639, 1.642]}, "ωB97M-V_chemical_potential_less_that_with_no_outer_waters_kJ_per_mol": 4.4}, {"hydrogen_bonds_given_to_the_outer_waters": 4, "hydrogen_bonds_taken_from_them": 4, "ωB97M-V_charge_on_them_e": 0.17, "B3LYP-D4_bonds_to_the_centre_Å": {"OH": [1.634, 1.635, 1.635, 1.64]}, "ωB97M-V_chemical_potential_less_that_with_no_outer_waters_kJ_per_mol": -0.4}, {"hydrogen_bonds_given_to_the_outer_waters": 4, "hydrogen_bonds_taken_from_them": 4, "ωB97M-V_charge_on_them_e": 0.17, "B3LYP-D4_bonds_to_the_centre_Å": {"OH": [1.622, 1.634, 1.637, 1.65]}, "ωB97M-V_chemical_potential_less_that_with_no_outer_waters_kJ_per_mol": -0.3}]}, {"species": "C₆H₆O", "spin": "singlet", "most_positive_proton": {"on": "O", "ωB97M-V_charge_e": 0.419, "B3LYP-D4_bond_length_Å": 0.97}, "ωB97M-V_most_negative_donor's_charge_e": -0.57, "ωB97M-V_levels_eV": {"highest filled": -8.625, "lowest empty": 1.173}, "ωB97M-V_dipole_D": 1.96, "ωB97M-V_SMD_solvation_energy_kJ_per_mol": -23.2, "CCSD_T1_diagnostic": 0.0111, "B3LYP-D4_zero_point_energy_kJ_per_mol": 273.9, "symmetry_number": 1, "searched": {"relaxations by the learned potential": 132, "constitutions ranked by DFT": 1, "forms that DFT began to relax": 1}, "its_clusters_with_outer_waters": [{"hydrogen_bonds_given_to_the_outer_waters": 1, "hydrogen_bonds_taken_from_them": 2, "ωB97M-V_charge_on_them_e": 0.02, "ωB97M-V_chemical_potential_less_that_with_no_outer_waters_kJ_per_mol": 15.0}, {"hydrogen_bonds_given_to_the_outer_waters": 1, "hydrogen_bonds_taken_from_them": 2, "ωB97M-V_charge_on_them_e": 0.0, "ωB97M-V_chemical_potential_less_that_with_no_outer_waters_kJ_per_mol": 13.9}, {"hydrogen_bonds_given_to_the_outer_waters": 1, "hydrogen_bonds_taken_from_them": 2, "ωB97M-V_charge_on_them_e": 0.0, "ωB97M-V_chemical_potential_less_that_with_no_outer_waters_kJ_per_mol": 15.1}]}, {"species": "[Si(C₆H₅O)(OH)₃]", "spin": "singlet", "coordination_number": 4, "shape": "tetrahedral", "bonds_to_the_centre": [{"donor": "phenolic O of C₆H₅O", "B3LYP-D4_lengths_Å": [1.641], "ωB97M-V_bond_orders": [0.69]}, {"donor": "OH", "B3LYP-D4_lengths_Å": [1.63, 1.63, 1.631], "ωB97M-V_bond_orders": [0.76, 0.76, 0.77]}], "ωB97M-V_charges_e": {"Si": 1.96, "C₆H₅O": -0.51, "OH, on average": -0.48}, "most_positive_proton": {"on": "O", "ωB97M-V_charge_e": 0.429, "B3LYP-D4_bond_length_Å": 0.969}, "ωB97M-V_levels_eV": {"highest filled": -8.834, "lowest empty": 0.649}, "ωB97M-V_dipole_D": 1.01, "ωB97M-V_SMD_solvation_energy_kJ_per_mol": -55.9, "CCSD_T1_diagnostic": 0.0111, "B3LYP-D4_zero_point_energy_kJ_per_mol": 361.5, "symmetry_number": 3, "searched": {"relaxations by the learned potential": 176, "constitutions ranked by DFT": 6, "forms that DFT began to relax": 9}, "B3LYP-D4_harmonic_wavenumbers_cm⁻¹": "22 54 91 158 216 238 252 277 311 332 352 355 422 435 520 542 626 706 717 774 780 788 832 841 856 927 941 956 966 997 1012 1024 1044 1092 1151 1172 1278 1321 1362 1480 1520 1639 1651 3180 3187 3197 3203 3207 3806 3811 3814", "B3LYP-D4_atoms_Å": "Si 0.000 0.000 0.000; O -0.920 -1.358 0.046; C -2.247 -1.582 -0.214; C -3.130 -0.548 -0.553; C -4.473 -0.848 -0.805; C -4.939 -2.164 -0.721; C -4.047 -3.188 -0.381; C -2.704 -2.903 -0.127; H -2.778 0.482 -0.621; H -5.159 -0.038 -1.069; H -5.989 -2.390 -0.919; H -4.398 -4.221 -0.311; H -1.998 -3.692 0.140; O -0.531 1.164 1.010; O -0.045 0.750 -1.446; O 1.463 -0.605 0.393; H -0.587 0.975 1.959; H 0.233 0.266 -2.238; H 2.216 0.002 0.456", "its_clusters_with_outer_waters": [{"hydrogen_bonds_given_to_the_outer_waters": 3, "hydrogen_bonds_taken_from_them": 4, "ωB97M-V_charge_on_them_e": 0.13, "B3LYP-D4_bonds_to_the_centre_Å": {"phenolic O of C₆H₅O": [1.643], "OH": [1.625, 1.627, 1.643]}, "ωB97M-V_chemical_potential_less_that_with_no_outer_waters_kJ_per_mol": -2.1}], "the_first_cluster's_B3LYP-D4_atoms_Å": "Si 0.000 0.000 0.000; O -0.906 -1.340 -0.290; C -2.167 -1.633 0.179; C -3.274 -0.894 -0.251; C -4.543 -1.210 0.244; C -4.708 -2.258 1.156; C -3.593 -2.996 1.572; C -2.319 -2.687 1.086; H -3.136 -0.079 -0.964; H -5.408 -0.631 -0.090; H -5.702 -2.501 1.539; H -3.713 -3.818 2.281; H -1.439 -3.248 1.405; O -0.735 0.927 1.141; O 0.093 0.862 -1.374; O 1.433 -0.572 0.515; H -0.899 0.494 2.034; H 0.554 1.754 -1.357; H 2.215 0.064 0.631; O -1.105 -0.383 3.407; H -1.866 -0.965 3.258; H -0.316 -0.981 3.372; O -0.840 4.520 -2.660; H -0.762 4.678 -3.613; H -1.434 3.725 -2.558; O 2.652 2.884 2.746; H 3.247 3.645 2.815; H 1.832 3.233 2.320; O -2.286 2.293 -2.164; H -1.535 1.681 -2.031; H -2.606 2.455 -1.241; O 0.373 3.487 1.369; H -0.372 4.131 1.421; H -0.056 2.603 1.376; O 1.171 3.283 -1.238; H 0.557 3.815 -1.797; H 0.922 3.481 -0.299; O -1.611 6.557 -1.013; H -1.374 5.858 -1.673; H -2.451 6.927 -1.327; O 1.146 -1.887 2.974; H 1.891 -1.670 3.555; H 1.364 -1.469 2.110; O -2.939 2.607 0.501; H -2.231 1.989 0.781; H -2.621 3.491 0.792; O -1.850 5.082 1.244; H -1.803 5.683 0.453; H -2.187 5.621 1.975; O 3.756 2.469 -1.476; H 4.373 3.213 -1.407; H 2.856 2.876 -1.465; O 3.454 1.031 0.861; H 3.624 1.547 0.036; H 3.210 1.704 1.542"}], "run_times": ["a search by a learned potential (OrbMol-v2, with a cheap continuum), with single points by B3LYP-D4 in C-PCM water in PySCF, 3 runs (3 to 15 atoms): 18 to 106 s each on 8 vCPUs (AMD EPYC, Intel Xeon).", "relaxation of the likeliest forms by B3LYP-D4 in C-PCM water, in PySCF, 3 runs (3 to 13 atoms): 17 to 66 s each on 4 vCPUs (AMD EPYC).", "a search by a learned potential (OrbMol-v2, with a cheap continuum), with single points and forces by B3LYP-D4 in C-PCM water in PySCF, 2 runs (15 to 25 atoms): 92 to 293 s each on 8 vCPUs (AMD EPYC, Intel Xeon).", "vibrations by B3LYP-D4 in C-PCM water, in PySCF, 3 runs (3 to 13 atoms): 5 to 254 s each on 4 vCPUs (AMD EPYC).", "def2-TZVPD single points in PySCF, in four functionals in SMD water, and in ωB97M-V also in C-PCM and a vacuum, 9 runs (3 to 19 atoms): 11 to 572 s each on 4 vCPUs (AMD EPYC, Intel Xeon).", "a search for forms with more bound waters by a learned potential (OrbMol-v2, with a cheap continuum), with single points by B3LYP-D4 in C-PCM water in PySCF, 2 runs (15 to 25 atoms): 43 to 138 s each on 8 vCPUs (AMD EPYC).", "a search of outer waters by a learned potential (OrbMol-v2, with a cheap continuum), 7 runs (45 to 55 atoms): 500 to 1,228 s each on 32 vCPUs (AMD EPYC, Intel Xeon).", "relaxation with outer waters by B3LYP-D4 in C-PCM water, in PySCF, 7 runs (45 to 55 atoms): 370 to 756 s each on 16 vCPUs (AMD EPYC, Intel Xeon).", "vibrations with outer waters by B3LYP-D4 in C-PCM water, in PySCF, 8 runs (45 to 55 atoms): 1,275 to 2,248 s each on 32 vCPUs (AMD EPYC, Intel Xeon).", "def2-TZVPD single points in PySCF, in three functionals in SMD water, 6 runs (45 to 49 atoms): 548 to 793 s each on 16 vCPUs (AMD EPYC, Intel Xeon).", "relaxation of the likeliest forms by B3LYP-D4 in C-PCM water, in PySCF (22 atoms): 570 s on 8 vCPUs (Intel Xeon).", "vibrations by B3LYP-D4 in C-PCM water, in PySCF (19 atoms): 287 s on 16 vCPUs (AMD EPYC).", "def2-TZVPD single points in PySCF, in three functionals in SMD water (55 atoms): 840 s on 32 vCPUs (Intel Xeon)."]}